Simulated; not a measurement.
{"material": "amorphous Al₃O₃N", "defect": "C in place of N", "method": "These results are calculated by density functional theory, in the hybrid HSE06 unless a key names another functional. The film is modelled by 6 periodic cells, with no surface, which were chosen from 12 for a low energy and a wide gap. First the learned potential PET-MAD-S 1.6 quenched them from the melt at about 60 K/ps, with springs to keep hot anions from pairing. r²SCAN then aged each by keeping whichever of over 100 local disturbances lowered it, and r²SCAN+rVV10 relaxed it to zero stress. Plain r²SCAN then relaxed its atoms once more. Each site is a random N atom of a cell. The film only relaxes about the defect, and isn't melted or annealed with it, so an impurity that was there during growth may be bonded otherwise. Our plane-wave PAW DFT code relaxed each charge at fixed volume and spin, first in r²SCAN (500 eV) from distorted starts and from the neighbouring charges' structures, and then in HSE06 (450 eV) from the best of those, at the k-point (¼, ¼, ¼), with Γ too for the band edges. Spin–orbit coupling and zero-point motion are left out. Charged cells have Kumagai and Oba's correction, and vertical levels that of Gake et al., both in our own code, with the film's dielectric constants from perturbation theory in r²SCAN, at Γ in one to three of its cells.", "known_error": "In our tests, mostly on vacancies, H and main-group guests in oxides and nitrides, a site's thermodynamic level in HSE06 moved by 0.05 eV in VASP at the same structures (root mean square), by 0.2 in a cell four times as large, and by 0.2 with 60% more starts, which moved a mean of six sites by 0.1. Most hardly moved, and a few by 1 eV or more. Those starts moved HSE06's vertical levels by 0.4 eV, and formation energies in both HSE06 and r²SCAN by 0.2, apart from two sites in Si₃N₄. Where we compared them, HSE06's gaps of such cells lay from about 1.5 eV under measured ones (SiO₂ and AlN) to about 1 over (Nb₂O₅), so whether a level near an edge is in a real film's gap isn't settled.", "check_against_measurements": "We found no measured level of an identified defect in an amorphous nitride. In HSE06, eleven vertical levels in amorphous oxides were 0.9 eV from measured absorption, photoemission and detrapping energies (root mean square), which misses our bar of 0.6, though an absorption also has the attraction that these leave out. The error in a change was 1.2 eV, against 2.1 for predicting none. HSE06's thermodynamic levels in two silicate glasses failed against redox potentials in melts: under 80% of pairs were in order, and changes were worse than predicting none. A melt compensates each charge and these cells don't, and the errors follow the defect's charge, by about 1 eV for each unit.", "definitions": "A level is the Fermi level at which two relaxed charges are equal in energy, whatever barrier lies between them. A vertical level keeps the atoms of its first charge, and has no attraction between electron and hole. Each method's edges are its own highest filled and lowest empty levels of the same cell with nothing added. They can be tail states, and they and the film's own traps can lie on the miscoordinated atoms that a fast quench leaves. U is the level at which a charge gains an electron less that at which it loses one. It is given only at sites where every carrier is on or beside the defect, so its mean needn't be the difference of the mean levels. A carrier counts as spread if under about half of it lies in a sphere of 15 atoms' volume. So small a cell can't hold a shallow, hydrogen-like state. A state with no unpaired electron is spin-restricted. Each method has its own state of each charge, which is the lowest that it found, except that one with a spread carrier has to be 0.7 eV lower to count, and one with a carrier trapped elsewhere 0.5 eV. Charges that weren't tried can be lower, as the film itself can trap further carriers. A bond is any contact within 0.45 Å of the covalent radii's sum that no third atom bridges at over 80°. Formation energies have the Fermi level at the method's own valence edge, and exchange atoms with graphite and N₂ molecules. They leave out what the glass itself gained, where undoing the defect shows a gain. An atom's spin or share is that in its Voronoi cell.", "charges_tried": ["+2", "+1", "0", "−1"], "site": "4 of 6", "place_angstrom": [3.91, 2.9, 8.22], "bonds_of_the_N_that_was_there_in_r2scan": "Al at 1.83, Al at 1.84, Al at 1.89, Al at 1.91 Å", "the_host_cells_atoms_by_number_of_bonds_in_r2scan": {"Al": {"4": 29, "5": 16, "6": 3}, "N": {"4": 16}, "O": {"2": 1, "3": 42, "4": 5}}, "structure_before_relaxing_made_from_the_r2scan_host": {"lattice_angstrom": [[10.867, 0.032, 0.323], [0.03, 10.801, -0.168], [0.323, -0.176, 10.201]], "positions_angstrom": {"Al1": [8.42, 8.91, 3.01], "Al2": [0.63, 2.0, 0.18], "Al3": [10.52, 3.15, 3.04], "Al4": [3.74, 2.81, 6.39], "Al5": [0.48, 2.15, 5.44], "Al6": [8.41, 2.18, 0.56], "Al7": [3.02, 9.29, 7.43], "Al8": [0.79, 8.42, 1.9], "Al9": [9.64, 0.37, 3.91], "Al10": [4.62, 0.62, 4.37], "Al11": [5.89, 6.24, 8.7], "Al12": [7.12, 0.66, 9.19], "Al13": [9.98, 8.2, 4.77], "Al14": [3.56, 6.54, 3.0], "Al15": [8.2, 8.59, 8.22], "Al16": [5.69, 3.24, 8.76], "Al17": [5.46, 9.63, 2.67], "Al18": [10.38, 7.27, 10.14], "Al19": [1.35, 10.23, -0.14], "Al20": [2.68, 3.59, 2.05], "Al21": [4.5, 5.79, 6.05], "Al22": [10.77, 0.24, 8.13], "Al23": [1.92, 7.55, 5.52], "Al24": [1.2, 6.35, 7.61], "Al25": [5.73, 9.75, 7.4], "Al26": [9.29, 10.25, 0.43], "Al27": [5.04, 4.09, 3.75], "Al28": [6.62, 2.37, 5.86], "Al29": [2.7, 4.02, 9.02], "Al30": [7.94, 3.29, 3.18], "Al31": [1.66, 10.26, 5.07], "Al32": [8.18, 10.51, 6.19], "Al33": [10.55, 4.17, 10.3], "Al34": [7.48, 7.21, 5.86], "Al35": [1.64, 0.78, 2.92], "Al36": [6.42, 7.04, 2.78], "Al37": [2.02, 4.36, 4.89], "Al38": [6.06, 8.9, 0.35], "Al39": [4.64, 8.32, 5.11], "Al40": [8.88, 5.59, 8.17], "Al41": [1.63, 6.01, 0.58], "Al42": [3.98, 1.18, 9.07], "Al43": [7.18, 4.75, 0.64], "Al44": [5.55, 2.03, 1.54], "Al45": [8.78, 2.62, 7.37], "Al46": [3.51, 8.38, 0.39], "Al47": [9.34, 6.14, 2.41], "Al48": [10.34, 5.14, 5.7], "N49": [0.23, 3.69, 4.44], "N50": [5.63, 1.62, 9.89], "N51": [10.05, 7.76, 2.96], "N52": [7.1, 3.12, 1.54], "N53": [10.97, 0.22, 9.98], "N54": [10.61, 5.93, 0.98], "N55": [6.92, 8.76, 1.93], "N56": [2.43, 7.35, 1.59], "N57": [1.17, 5.76, 5.88], "N58": [7.54, 6.77, 7.94], "N59": [4.01, 4.24, 5.27], "N60": [8.91, 9.77, 4.66], "N61": [9.94, 2.92, 1.15], "N62": [0.44, 0.64, 4.34], "N63": [1.34, 2.36, 2.03], "O64": [7.81, 0.49, 0.48], "O65": [2.09, 2.67, 5.9], "O66": [2.11, 5.72, 8.95], "O67": [8.9, 4.61, 9.66], "O68": [4.2, 10.71, 7.72], "O69": [7.63, 6.11, 1.67], "O70": [6.78, 3.27, 7.34], "O71": [4.57, 9.62, 1.08], "O72": [3.02, 9.17, 5.45], "O73": [9.3, 10.03, 7.61], "O74": [10.4, 6.51, 8.54], "O75": [9.11, 2.01, 3.49], "O76": [2.49, 4.97, 3.18], "O77": [5.52, 0.72, 2.81], "O78": [7.65, 7.43, 4.01], "O79": [5.82, 6.76, 5.47], "O80": [5.45, 9.88, 4.54], "O81": [2.95, 9.04, 9.32], "O82": [6.18, 4.7, 9.68], "O83": [9.08, 8.48, 9.84], "O84": [1.08, 3.29, 9.18], "O85": [6.74, 9.51, 9.01], "O86": [9.31, 4.34, 6.97], "O87": [0.32, 8.61, 0.16], "O88": [7.3, 8.9, 6.58], "O89": [1.45, 10.5, 6.86], "O90": [1.86, 7.89, 7.26], "O91": [5.19, 5.62, 2.85], "O92": [9.16, 4.6, 3.26], "O93": [9.42, 10.27, 2.18], "O94": [5.35, 7.35, 9.99], "O95": [3.42, 6.83, 4.88], "O96": [2.98, 11.21, 3.88], "O97": [8.21, 1.59, 5.94], "O98": [1.47, 10.12, 1.73], "O99": [6.74, 0.4, 7.42], "O100": [2.67, 4.52, 0.56], "O101": [4.75, 7.98, 3.2], "O102": [4.67, 8.42, 7.0], "O103": [4.6, 5.6, 7.75], "O104": [4.98, 1.72, 5.66], "O105": [6.62, 3.4, 4.35], "O106": [4.33, 3.03, 2.46], "O107": [2.53, 0.9, 10.01], "O108": [0.8, 8.6, 4.63], "O109": [8.37, 2.02, 8.99], "O110": [9.38, 6.77, 5.74], "O111": [10.42, 1.8, 7.26], "C112": [3.91, 2.9, 8.22]}}, "gap_in_hse06_ev": 4.61, "gap_in_r2scan_ev": 3.72, "levels": [{"charges": "+2/+1", "above_valence_edge_in_hse06_ev": 0.52, "below_conduction_edge_in_hse06_ev": 4.09, "above_valence_edge_in_r2scan_ev": -0.07}, {"charges": "+1/0", "above_valence_edge_in_hse06_ev": 1.71, "below_conduction_edge_in_hse06_ev": 2.89, "above_valence_edge_in_r2scan_ev": 0.82}, {"charges": "0/−1", "above_valence_edge_in_hse06_ev": 1.76, "below_conduction_edge_in_hse06_ev": 2.84, "above_valence_edge_in_r2scan_ev": 1.22}], "vertical_levels": [{"from_charge": "+2", "to_charge": "+1", "above_valence_edge_in_hse06_ev": 1.94, "below_conduction_edge_in_hse06_ev": 2.66}, {"from_charge": "+1", "to_charge": "+2", "above_valence_edge_in_hse06_ev": -0.56, "below_conduction_edge_in_hse06_ev": 5.16, "notes_on_hse06": ["Here it lies within the valence band."]}, {"from_charge": "0", "to_charge": "−1", "above_valence_edge_in_hse06_ev": 3.02, "below_conduction_edge_in_hse06_ev": 1.58}, {"from_charge": "−1", "to_charge": "0", "above_valence_edge_in_hse06_ev": 0.6, "below_conduction_edge_in_hse06_ev": 4.01}], "u_by_charge_in_hse06_ev": {"+1": 1.19, "0": 0.05}, "states_in_hse06": [{"charge": "+2", "unpaired_electrons": 1, "carriers": "on or beside the defect", "lowest_of_the_charges_tried_at_fermi_levels": "below 0.52 eV", "formation_energy_in_r2scan_ev": 4.08, "correction_included_in_hse06_ev": 0.76, "bonds_of_the_added_C": "O at 1.46, Al at 1.95, Al at 2.09, Al at 2.11 Å", "new_bonds_between_anions": ["O103–C112 at 1.46 Å"], "atoms_with_most_spin": [{"atom": "C112", "spin": 0.65}], "other_minima": [{"uncorrected_energy_over_this_in_hse06_ev": 1.34, "unpaired_electrons": 3, "carriers": "some trapped elsewhere in the film"}], "unpaired_electrons_tried_in_either_method": [1, 3], "starts": {"HSE06": 2, "r²SCAN": 17}, "largest_force_ev_per_angstrom": 0.032, "relaxed_positions_of_atoms_that_moved_over_0.15_angstrom": {"Al16": [5.93, 3.06, 8.74], "Al29": [2.57, 4.13, 9.09], "Al42": [4.08, 0.35, 9.57], "O65": [2.12, 2.7, 6.07], "O71": [4.61, 9.68, 0.93], "O81": [3.05, 9.24, 9.37], "O103": [4.64, 5.32, 7.68], "O109": [8.22, 2.07, 8.99], "C112": [4.18, 3.97, 8.0]}}, {"charge": "+1", "unpaired_electrons": 0, "carriers": "on or beside the defect", "lowest_of_the_charges_tried_at_fermi_levels": "above 0.52 eV and below 1.71 eV", "formation_energy_in_r2scan_ev": 4.01, "correction_included_in_hse06_ev": 0.17, "bonds_of_the_added_C": "O at 1.61, Al at 1.90, Al at 1.93, Al at 1.95 Å", "new_bonds_between_anions": ["O103–C112 at 1.61 Å"], "other_minima": [{"uncorrected_energy_over_this_in_hse06_ev": 0.94, "unpaired_electrons": 2, "carriers": "some trapped elsewhere in the film"}], "unpaired_electrons_tried_in_either_method": [0, 2], "starts": {"HSE06": 2, "r²SCAN": 19}, "largest_force_ev_per_angstrom": 0.04, "relaxed_positions_of_atoms_that_moved_over_0.15_angstrom": {"Al4": [3.77, 2.94, 6.3], "Al42": [4.13, 0.37, 9.61], "N59": [3.98, 4.28, 5.09], "O71": [4.58, 9.72, 0.89], "O103": [4.65, 5.33, 7.65], "C112": [4.16, 3.84, 7.98]}}, {"charge": "0", "unpaired_electrons": 1, "carriers": "on or beside the defect", "lowest_of_the_charges_tried_at_fermi_levels": "above 1.71 eV and below 1.76 eV", "formation_energy_in_r2scan_ev": 4.83, "bonds_of_the_added_C": "Al at 1.89, Al at 1.91, Al at 1.97, Al at 2.09 Å", "atoms_with_most_spin": [{"atom": "C112", "spin": 0.64}], "other_minima": [{"uncorrected_energy_over_this_in_hse06_ev": -0.24, "unpaired_electrons": 1, "carriers": "some trapped elsewhere in the film"}], "unpaired_electrons_tried_in_either_method": [1], "starts": {"HSE06": 2, "r²SCAN": 15}, "largest_force_ev_per_angstrom": 0.02}, {"charge": "−1", "unpaired_electrons": 0, "lowest_of_the_charges_tried_at_fermi_levels": "above 1.76 eV", "formation_energy_in_r2scan_ev": 6.04, "correction_included_in_hse06_ev": 0.22, "bonds_of_the_added_C": "Al at 1.84, Al at 1.85, Al at 1.89, Al at 1.91 Å", "unpaired_electrons_tried_in_either_method": [0], "starts": {"HSE06": 1, "r²SCAN": 7}, "largest_force_ev_per_angstrom": 0.016, "relaxed_positions_of_atoms_that_moved_over_0.15_angstrom": {"O65": [2.12, 2.65, 5.72]}}]}